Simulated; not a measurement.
{"formula": "ZnGeN2", "space_group": "I-42d", "property": "surface energy and band edges", "of": {"face": "(1 0 1)", "terminations": ["Zn, with N at 0.50 Å beneath it as cut", "N, with Ge at 0.37 Å beneath it as cut"]}, "method": {"name": "r²SCAN on a slab", "program": "dft"}, "notes": ["The cut breaks 13.4 Zn–N (2.03 Å) and 4.5 Ge–N (1.86 Å) bonds per nm², for the two new faces together.", "The slab's two sides differ, so its energy and stress are their means, and any pair of numbers is in the order of the terminations.", "The slab is bare and stoichiometric. A learned potential (PET-OMat) chose its cut.", "The remaining notes are on the crystal's structure and ground state.", "The gap in r²SCAN is typically 20 to 30% too narrow, by our tests."], "caution": "Some of these results are doubtful; see the notes after them.", "structure": {"cell": {"a": 4.552, "c": 8.742}, "sites": [["Zn", "4a", 0, 0, 0], ["Ge", "4b", 0, 0, 0.5], ["N", "8d", 0.2823, 0.25, 0.125]], "relaxed_in": "r²SCAN", "starting_structure": "a calculated one from the Alexandria database", "slab": {"atoms": 40, "thickness_A": 20.2, "surface_cell": {"a": 4.55, "b": 5.43, "gamma": 114.8}}}, "values": {"mean_surface_energy_J_per_m2": null, "ionisation_energy_eV": null, "electron_affinity_eV": null}, "ground_state": {"method": "r²SCAN", "program": "dft", "energy_above_hull_meV_per_atom": 6, "magnetic_order": "none"}, "notes_on_the_results": {"notes": ["As cut, the slab has an electric field inside, from a polar cut or from charge that passes between its sides, and it wasn't relaxed. Another termination of this face needn't have one. Such a field tilts a slab's levels, and makes its energy depend on its thickness. So its figures are unreliable, and none is given as a value.", "The remaining notes are on the crystal's structure and ground state.", "The crystal lies 6 meV per atom above another structure of this formula, a measured one (COD 1528213) in space group Pna2_1."], "on_the_method": {"known_error": "None applies, since it gives no value."}}, "run_times": {"this_property": ["The learned potential PET-OMat, first guess at the structure, which DFT may not use (8 atoms): 8 s on 4 vCPUs (Intel Xeon).", "The learned potential PET-OMat, screening and relaxations of candidate slabs, 4 runs (at most 128 atoms): from 43 s (1 face) to 7.2 min (13 faces) on 16 vCPUs, summing to 11 min.", "r²SCAN relaxation in a fixed cell, 5 runs (cell with vacuum): from 10 s (32 atoms, 9 k-points, 4 steps) to 97 s (80 atoms, 32 k-points, 4 steps) on 16 vCPUs (AMD EPYC), summing to 3.4 min.", "r²SCAN single point, 10 runs: from 8 s (8 atoms, 128 k-points) to 1.8 min (8 atoms, 2,340 k-points) on 4 vCPUs (AMD EPYC), summing to 6.1 min.", "r²SCAN single point, 13 runs: from 20 s (40 atoms, 25 k-points, cell with vacuum) to 4.1 min (80 atoms, 72 k-points, cell with vacuum) on 16 vCPUs (AMD EPYC), summing to 15 min.", "r²SCAN single point with band energies, 2 runs (cell with vacuum): 56 s (48 atoms, 16 k-points, bands at 38 k-points) and 3.0 min (80 atoms, 72 k-points, bands at 18 k-points) on 16 vCPUs (AMD EPYC).", "r²SCAN single point with band energies, 2 runs (8 atoms, bands at 1 k-point): 5 s (75 k-points) and 6 s (5×5×5 k-mesh) on 4 vCPUs (AMD EPYC).", "HSE06 single point (8 atoms, 5×5×5 k-mesh): 7 s on 16 vCPUs (AMD EPYC).", "HSE06 single point, 2 runs (cell with vacuum): 39 s (32 atoms, 9 k-points) and 3.1 min (48 atoms, 15 k-points) on 16 vCPUs (AMD EPYC).", "Together these used 10 vCPU-hours.", "These runs were for 6 cuts of its faces together."]}}